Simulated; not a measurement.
{"formula": "Ba3FeRu2O9", "space_group": "P6_3mc", "property": "relaxed structure and formation energy", "method": {"name": "r²SCAN+U (U = 2.5 eV on Fe)", "program": "dft", "known_error": "On oxides and halides with a U in our tests, it missed measured formation enthalpies by 0.03 eV per atom and volumes by 1% on average. Its competing phases and elements may have used any of our builds. Put on one zero, their energies agreed within 0.13 meV per atom in nine of ten, but about one magnetic run in fifty ended in another state."}, "notes": ["A learned potential took the relaxation's first steps, and DFT finished it. No distortion of lower symmetry was looked for, except any that an order of spins or orbitals brings, so the crystal may be unstable against one.", "The hull is built from a list of measured and predicted phases of these elements, in the same method. Most of those were relaxed by a learned potential and then loosely by DFT, which in a few left the potential's cell as it was.", "The energies of the metals with a U, and of O₂, F₂ and Cl₂, each have a shift that is fitted to measured formation enthalpies.", "The states at the Fermi level are averaged over about 0.1 eV.", "A label such as Ba1 counts that element's sites, in the structure's order.", "The formation energy is relative to bcc Ba, Fe's fitted energy, hcp Ru and O₂'s fitted energy.", "The relaxed crystal is itself among the listed phases, one from the Materials Project.", "The calculation leaves out spin–orbit coupling, which is strong on Ru, and can change or remove the moments, and with them the order and any gap.", "r²SCAN+U can choose the wrong magnetic order, or give one to a crystal that really has none."], "caution": "Some of these results are doubtful; see the notes after them.", "values": {"formation_energy_eV_per_atom": -2.222, "energy_above_hull_meV_per_atom": 7, "band_gap_eV": 0.0, "states_at_fermi_level_per_eV_per_atom": 0.17, "unenhanced_sommerfeld_coefficient_mJ_per_K2_per_mol_of_atoms": 0.39, "density_g_per_cm3": 6.73, "volume_Å3_per_atom": 13.39, "magnetic_order": "antiferromagnetic", "kind_of_order_is_decided_in_this_method": true, "net_moment_μB_per_formula_unit": 0.0, "dimensions_of_bonding": 3, "is_polar": true, "nearest_neighbours_Å": {"Ru–O": 1.94, "Fe–O": 1.96, "Ba–O": 2.82}, "neighbours": {"Ba1, Ba2 and Ba3": "12 O at 2.82 to 2.97 Å", "Fe": "6 O (3 at 1.96 and 3 at 2.09 Å) [FeO₆ octahedron, angles 77 to 97°]", "Ru1 and Ru2": "6 O at 1.94 to 2.01 Å [RuO₆ octahedron, angles 84 to 92°]", "O1 and O3": "1 Fe at 1.96 to 2.09 Å, 1 Ru at 1.94 to 1.97 Å (Fe–O–Ru 83 to 176°) and 4 Ba at 2.82 to 2.97 Å", "O2": "2 Ru at 2.00 and 2.01 Å (180° apart) and 4 Ba (2 at 2.88, 1 at 2.92 and 1 at 2.95 Å)"}, "shortest_distances_of_other_pairs_Å": {"Fe–Ru": 2.68, "Ba–Fe": 3.41, "Ba–Ru": 3.44, "Ba–Ba": 3.98}, "lowest_mixture_of_other_formulas": [{"formula": "Ba2FeRuO6", "space_group": "Fm-3m", "share_of_atoms": 0.667, "formation_energy_eV_per_atom": -2.259, "structure_is_from": "our own calculations"}, {"formula": "BaRuO3", "space_group": "R-3m", "share_of_atoms": 0.333, "formation_energy_eV_per_atom": -2.131, "structure_is_from": "the Materials Project"}], "energy_above_that_mixture_meV_per_atom": -6}, "structure": {"cell": {"a": 5.739, "c": 14.088}, "sites": [["Ba", "2a", 0, 0, 0], ["Ba", "2b", "1/3", "2/3", 0.1563], ["Ba", "2b", "1/3", "2/3", 0.8423], ["Fe", "2b", "1/3", "2/3", 0.5989], ["Ru", "2a", 0, 0, 0.2486], ["Ru", "2b", "1/3", "2/3", 0.4089], ["O", "6c", 0.163, 0.837, 0.6692], ["O", "6c", 0.1659, 0.8341, 0.329], ["O", "6c", 0.4849, 0.5151, 0.4957]], "relaxed_in": "r²SCAN+U (U = 2.5 eV on Fe)", "before_relaxation": {"source": "a calculated one from the Alexandria database", "space_group": "P6_3mc", "cell": {"a": 5.803, "c": 14.219}, "sites": [["Ba", "2a", 0, 0, 0], ["Ba", "2b", "1/3", "2/3", 0.1536], ["Ba", "2b", "1/3", "2/3", 0.8416], ["Fe", "2b", "1/3", "2/3", 0.5971], ["Ru", "2a", 0, 0, 0.2491], ["Ru", "2b", "1/3", "2/3", 0.4057], ["O", "6c", 0.1628, 0.8372, 0.6679], ["O", "6c", 0.1657, 0.8343, 0.3279], ["O", "6c", 0.4854, 0.5146, 0.4946]]}}, "notes_on_the_results": {"notes": ["Through its 12 O, Ba1 shares faces with 6 Ba, 3 Fe and 5 Ru, and corners with 12 Ba. Through its 12 O, Ba2 shares faces with 7 Ba, 3 Fe and 4 Ru, and corners with 9 Ba and 3 Ru. Through its 12 O, Ba3 shares faces with 7 Ba, 1 Fe and 6 Ru, and corners with 9 Ba and 3 Fe. Through its 6 O, Fe shares faces with 7 Ba and 1 Ru, and corners with 3 Ba and 3 Ru. Through its 6 O, Ru1 shares faces with 8 Ba, and corners with 3 Fe and 3 Ru (Ru–O–Ru 180°). Through its 6 O, Ru2 shares faces with 7 Ba and 1 Fe, and corners with 3 Ba and 3 Ru (Ru–O–Ru 180°).", "The crystal lies 7 meV per atom above another structure of this formula, one from the Materials Project in space group P6_3/mmc. That structure has a formation energy of −2.229 eV per atom and 13.5 Å³ per atom, and is listed with 30 atoms in its primitive cell. On its own mesh of k-points, that structure's gap is zero in r²SCAN+U (a full calculation may find another magnetic order, and a gap that differs by about 1 eV).", "The Ru ions lie on a symmetry axis and, by a rough count from the net moment, may have their d level partly filled, and no run started from a Jahn–Teller distortion that alternates from ion to ion. So r²SCAN+U could have missed a gap that needs such a distortion, or an order of the orbitals or charges.", "Occupations of the d shells' natural orbitals, out of 1 for each spin, with U = 2.5 eV on Fe: Fe, majority 1.00 × 3, 0.98 × 2 and minority 0.24 × 2, 0.14 × 2, 0.13.", "The electrons with a U may settle in several states, and this is the lowest that a search found in this cell.", "The crystal comes out as a metal with its U, which suits insulators: a U favours moments, and an order of charges or orbitals that would open a gap can be missed."]}, "run_times": {"relaxation_and_ground_state": ["The learned potential PET-OMat, first guess at the structure, which DFT may not use (30 atoms): 13 s on 4 vCPUs (AMD EPYC).", "r²SCAN+U single point, 6 runs (30 atoms): from 27 s (32 k-points, spin-polarised, light settings) to 46 s (32 k-points, spin-polarised) on 4 vCPUs (AMD EPYC), summing to 3.3 min.", "r²SCAN+U single point, 33 runs (spin-polarised): from 17 s (30 atoms, 108 k-points, light settings) to 62 s (30 atoms, 243 k-points) on 16 vCPUs (AMD EPYC), summing to 19 min.", "r²SCAN+U search for the lowest filling of the orbitals, 2 runs (30 atoms, 9 k-points, spin-polarised, light settings): 24 s to 2.7 min each on 4 vCPUs (AMD EPYC).", "r²SCAN+U relaxation, 9 runs (30 atoms, spin-polarised): from 36 s (50 k-points, 8 steps) to 4.2 min (243 k-points, 10 steps) on 16 vCPUs (AMD EPYC), summing to 13 min.", "r²SCAN+U single point with band energies (30 atoms, 324 k-points, bands at 99 k-points, spin-polarised): 1.9 min on 16 vCPUs (AMD EPYC).", "Together these used 9.6 vCPU-hours."]}}